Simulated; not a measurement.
{"formula": "BaV3O8", "space_group": "P-1", "property": "refractive index and optical absorption", "method": {"name": "r²SCAN+U by independent particles, moved to HSE06's gap, without excitons, local fields, phonons or spin–orbit coupling", "program": "dft", "known_error": "We have no test on magnets, and in our tests on 54 other crystals with direct gaps over 1.2 eV, it missed the refractive index measured below the gap by 3% on average."}, "notes": ["The onsets share the error of HSE06's gap. In our tests on seven magnetic oxides of Ti or V, HSE06's gap was 0.9 to 2.2 eV wider than the measured one.", "Coordinates of k are in the reciprocal axes of the conventional cell.", "The remaining notes are on the crystal's structure and ground state.", "r²SCAN+U can choose the wrong magnetic order, or give one to a crystal that really has none.", "A U can give moments to a compound with one d electron that really has none, as it does the metal SrVO₃, and VO₂, whose ions really pair.", "With a U, an order of the d orbitals can distort a crystal far more than it really does."], "caution": "Some of these results are doubtful; see the notes after them.", "structure": {"cell": {"a": 5.028, "b": 5.046, "c": 7.808, "alpha": 89.72, "beta": 71.23, "gamma": 60.32}, "sites": [["Ba", "1a", 0, 0, 0], ["V", "1g", 0, 0.5, 0.5], ["V", "2i", 0.4769, 0.7651, 0.2842], ["O", "2i", 0.1216, 0.758, 0.3437], ["O", "2i", 0.2156, 0.5245, 0.6477], ["O", "2i", 0.3642, 0.3169, 0.9441], ["O", "2i", 0.4076, 0.1292, 0.3394]], "relaxed_in": "r²SCAN+U (U = 1 eV on V)", "starting_structure": "a calculated one from the Alexandria database"}, "values": {"refractive_index_at_long_wavelengths": 2.15, "electronic_permittivity": 4.6, "refractive_index_at_589_nm": 2.23, "refractive_index_at_589_nm_by_polarisation": {"nearly perpendicular to the ac plane": 2.18, "at 44° from c": 2.2, "at 26° from a": 2.3}, "birefringence_at_long_wavelengths": 0.101, "birefringence_at_589_nm": 0.117, "abbe_number": 17, "onset_of_direct_absorption_at_1_per_μm_eV": 2.82, "onset_above_band_gap_eV": 0.16, "onset_of_direct_absorption_at_10_per_μm_eV": 4.26, "direct_absorption_at_589_nm_per_μm": 0, "efficiency_of_an_ideal_solar_cell_0.5_μm_thick_by_direct_absorption_percent": 3.4}, "ground_state": {"method": "r²SCAN+U", "program": "dft", "energy_above_hull_meV_per_atom": 54, "magnetic_order": "ferromagnetic", "kind_of_order_is_decided_in_this_method": false}, "notes_on_the_results": {"notes": ["Every transition is moved up by 1.51 eV, which makes the least direct gap 2.77 eV, as in HSE06. The band gap in HSE06 is 2.66 eV, and without phonons nothing is absorbed between the two.", "The transition across r²SCAN+U's least direct gap, at a point near k = (0.5, 0.35, 0.43), is forbidden or nearly so: its Kane energy 2|p|²/m is under 0.01 eV. The first transition at that point whose mean Kane energy is 1 eV or more lies 3.02 eV higher.", "Some polarisation reaches 1 per μm at 2.79 eV, but from 3.12 to 4.00 eV none does, and only at 4.11 eV do they all. The first polarisation lies at 55° from b and the last at 54° from a, 11° apart. In between, the strongest absorption falls back to 0.00 per μm, at 3.36 eV.", "Up to 10 eV, the mean ε₂, smoothed, has peaks of 0.30 at 3.0 eV, 7.2 at 6.0 eV and 5.2 at 9.6 eV.", "Sunlight (AM1.5G) offers 4.4 mA/cm² above the band gap of 2.66 eV, of which a film 500 nm thick on a mirror, with no reflection at its front, absorbs 1.6 by direct transitions. With only the radiative loss of a perfect absorber with that gap, a film's efficiency would be 3.4%. That is as uncertain as the absorption near the edge.", "The shift exceeds the gap that it corrects, so the strength of the absorption near the edge is uncertain. Where that absorption is strong, the index is uncertain too, even at long wavelengths. In a magnet one shift for all transitions is crude, and those within an ion's own shell, which colour many such crystals, are missing.", "A weaker band lies below the main absorption, and the onset at 1 per μm may be either's.", "The remaining notes are on the crystal's structure and ground state.", "The crystal's relaxation began in space group R-3 with 12 atoms in the primitive cell, and didn't keep that symmetry.", "The crystal lies 54 meV per atom above another structure of this formula, one from the Materials Project in space group P2_1/m.", "The magnetic order is undecided, since the lowest states are too close to rank with confidence."]}, "run_times": {"this_property": ["HSE06 single point with band energies (12 atoms, 48 k-points, bands at 6 k-points, spin-polarised): 41 s on 16 vCPUs (AMD EPYC).", "r²SCAN+U single point with independent-particle optics, 2 runs (12 atoms, 256 k-points, spin-polarised): 46 s (1 k-point for the optics, 36 empty bands) and 8.7 min (56 empty bands) on 16 vCPUs (AMD EPYC).", "Together these used 2.7 vCPU-hours."]}}